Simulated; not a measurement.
{"formula": "GaTeSe2", "space_group": "P1", "property": "orbital make-up of the electronic states", "method": {"name": "r²SCAN+rVV10, with Löwdin's projections of the states", "program": "our DFT code", "known_error": "In our tests on 61 crystals, our DFT code and VASP agreed within 0.05 eV on a centre and 1 point on a share nine times in ten, but another choice of orbitals often changes a share by 10 to 60% of itself, and typically moves a centre by 0.1 eV, or by 0.3 for an early metal's d and 0.7 for a metal's p."}, "notes": ["Our DFT code projects the states on free atoms' orbitals, made orthogonal by Löwdin's method, and our own script averages over energy, so counts and shares are approximate.", "A shell's centre is the mean energy of the middle 80% of its filled states, over all its element's atoms, and its marks are the means around their 10% and 90% points. Its count includes its share of the bonds, so a formally empty shell has one too.", "Energies are from the valence-band top, and states are counted down to −17 eV. A shell may have gaps between its marks, so its centre is a mean and needn't be a level. Weight in a distant band can pull a mark far out, and the centre too.", "The shares of the highest filled and the lowest empty state are means over any states that are degenerate with them. Those within 0.3 eV can differ, since a flatter band nearby can outweigh that state.", "The rest of the states lies in shells that aren't named, such as most elements' outer s, or in no orbital, as between the atoms.", "These states are calculated without spin–orbit coupling, which would split Se 4p and Te 5p.", "The remaining notes are on the crystal's structure and ground state.", "Without spin–orbit coupling, a narrow gap in r²SCAN+rVV10 of a compound of Sb, Te, Hg or Tl can be too wide as well as too narrow."], "structure": {"cell": {"a": 6.23, "b": 6.172, "c": 7.225, "alpha": 101.17, "beta": 101.46, "gamma": 112.98}, "sites": [["Ga", "1a", 0, 0, 0], ["Ga", "1a", 0.3774, 0.6362, -0.0044], ["Te", "1a", 0.3549, 0.5972, 0.6165], ["Te", "1a", 0.9813, 0.8119, 0.4283], ["Se", "1a", -0.0011, 0.6199, 0.0367], ["Se", "1a", 0.4039, 0.2925, 0.079], ["Se", "1a", 0.7408, 1.0102, 0.2138], ["Se", "1a", 0.7586, 0.9864, 0.6854]], "relaxed_in": "r²SCAN+rVV10", "starting_structure": "a calculated one from the Alexandria database"}, "values": {"filled_shells": {"Ga 4s": {"electrons_per_atom": 1.1, "centre_eV": -7.23, "lower_mark_eV": -13.6, "upper_mark_eV": -3.9}, "Ga 4p": {"electrons_per_atom": 1.8, "centre_eV": null, "lower_mark_eV": null, "upper_mark_eV": -1.6}, "Te 5s": {"electrons_per_atom": 1.9, "centre_eV": -10.6, "lower_mark_eV": -13.1, "upper_mark_eV": -6.0}, "Te 5p": {"electrons_per_atom": 3.9, "centre_eV": -2.37, "lower_mark_eV": -5.6, "upper_mark_eV": -0.3}, "Se 4p": {"electrons_per_atom": 4.4, "centre_eV": -2.77, "lower_mark_eV": -5.9, "upper_mark_eV": -0.7}}, "shares_within_0.3_eV_of_the_valence_band_top_percent": {"Te 5p": 51, "Se 4p": 41, "Te 5s": 2, "Ga 4p": 2, "the rest": 2}, "shares_within_0.3_eV_of_the_conduction_band_bottom_percent": {"Te 5p": 49, "Se 4p": 36, "Ga 4p": 4, "Te 5s": 2, "Ga 4s": 1, "the rest": 9}, "shares_of_the_highest_filled_state_percent": {"Te 5p": 51, "Se 4p": 43, "Te 5s": 2, "Ga 4p": 1, "the rest": 2}, "shares_of_the_lowest_empty_state_percent": {"Te 5p": 49, "Se 4p": 35, "Ga 4p": 4, "Te 5s": 2, "Ga 4s": 1, "the rest": 10}}, "ground_state": {"method": "r²SCAN+rVV10", "program": "our DFT code", "energy_above_hull_meV_per_atom": 109, "magnetic_order": "none"}, "notes_on_the_results": {"notes": ["Part of Ga 4p lies far down, among the s bands, which pull its lower mark down to −13.5 eV, and can pull its centre too, which comes out at −5.72 eV, so neither is given as a value."]}, "run_times": {"this_property": ["Our DFT code, r²SCAN+rVV10 single point with density of states (8 atoms, 180 k-points, 800-point k-mesh for the density of states): 97 s on 16 vCPUs (Intel Xeon)."]}}